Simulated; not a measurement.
{"formula": "CaFe2Si4O12", "space_group": "C2", "property": "piezoelectric response", "method": {"name": "r²SCAN+U (U = 2.5 eV on Fe), from the Berry phases and stresses of strained cells, the Born charges and the vibrations at Γ, at 0 K, with those charges from Berry phases, and with the electronic permittivity in HSE06, in its magnetic order", "program": "dft", "known_error": "In our tests of r²SCAN on three crystals like wurtzite, d₃₃ was 2 to 20% from the measured one, and a soft crystal's coefficients, or those whose electrons' and atoms' parts largely cancel, can be much further off; none of those tests was on a magnet."}, "notes": ["Perturbation theory here doesn't take r²SCAN with spin, so the electronic permittivity, on which k² and g rest in part, is HSE06's. In our tests HSE06's electronic permittivity was 5% below the measured one in MnO, and 7 to 25% below PBEsol+U's in four oxides.", "The coefficients are the independent ones of one domain, in Voigt's notation, with x along a and y in the plane of a and b. e is for a held strain, and d for a free crystal. Both change sign in the inverted crystal.", "The remaining notes are on the crystal's structure and ground state.", "In our tests on oxides, the gap in r²SCAN with a U missed measured ones by 0.5 eV on average, and was about as often too wide as too narrow.", "r²SCAN+U can choose the wrong magnetic order, or give one to a crystal that really has none."], "structure": {"cell": {"a": 9.658, "b": 8.837, "c": 5.289, "beta": 107.18}, "sites": [["Ca", "2a", 0, -0.001, 0], ["Fe", "2a", 0, 0.5827, 0], ["Fe", "2b", 0, 0.7873, 0.5], ["Si", "4c", 0.2086, 0.2862, 0.0128], ["Si", "4c", 0.2093, 0.1079, 0.5212], ["O", "4c", 0.1142, 0.7794, 0.8913], ["O", "4c", 0.1155, 0.6247, 0.3808], ["O", "4c", 0.1357, 0.9442, 0.4399], ["O", "4c", 0.1453, 0.1783, 0.7508], ["O", "4c", 0.149, 0.4541, 0.9584], ["O", "4c", 0.1499, 0.2014, 0.2384]], "relaxed_in": "r²SCAN+U (U = 2.5 eV on Fe)", "starting_structure": "a calculated one from the Materials Project"}, "values": {"largest_longitudinal_e_C_per_m2": 0.72, "largest_longitudinal_d_pC_per_N": 5.0, "largest_shear_d_pC_per_N": 9.4, "size_of_hydrostatic_d_pC_per_N": 2.2, "largest_longitudinal_g_mV_m_per_N": 57.9, "largest_thickness_coupling_k2_percent": 3.1, "largest_shear_thickness_coupling_k2_percent": 6.5, "largest_clamped_film_e31f_C_per_m2": 0.59, "largest_harvesting_figure_GPa": 3.9, "e_C_per_m2": {"e14": 0.39, "e16": -0.53, "e21": -0.31, "e22": -0.22, "e23": -0.06, "e25": 0.23, "e34": -0.07, "e36": 0.15}, "d_pC_per_N": {"d14": 6.2, "d16": -7.3, "d21": -1.6, "d22": -0.8, "d23": 0.2, "d25": 4.6, "d34": -1.1, "d36": 2.1}, "elastic_constants_GPa": {"C11": 208, "C12": 77.7, "C13": 62.7, "C22": 191, "C23": 75.2, "C33": 272, "C44": 65.5, "C55": 56.8, "C66": 73.8, "C15": 15.5, "C25": 10.4, "C35": 8.4, "C46": 2.6}}, "ground_state": {"method": "r²SCAN+U", "program": "dft", "energy_above_hull_meV_per_atom": 21, "magnetic_order": "antiferromagnetic"}, "notes_on_the_results": {"notes": ["The longitudinal e is largest in size along (x, y, z) = (−0.70, 0.62, 0.35), at −0.72 C/m². Of that, +0.03 comes from the electrons with the atoms held, and −0.75 from the atoms' shifts.", "A plate's most nearly longitudinal thickness vibration has a coupling k² of up to 3.1%, with the plate's normal along (x, y, z) = (−0.69, 0.60, 0.41). Along it, the static permittivity with the cell held is 9.2, and the stiffness against stretching is 192 GPa. A shear thickness vibration's k² is up to 6.5%, with the normal along (x, y, z) = (−0.89, 0.00, 0.46). Its motion is along (x, y, z) = (0.00, 1.00, 0.00), with an e of 0.65 C/m² in size and a stiffness at zero field of 69.9 GPa. The static permittivity along that normal is 9.8.", "In a film that its substrate holds in the plane, the transverse coefficient e₃₁,f, which is the charge on its faces for a stretch in the plane, is up to 0.59 C/m² in size, with the film's normal along (x, y, z) = (−0.84, 0.47, 0.26). With that normal, e₃₁,f is +0.59 C/m² for a stretch along (x, y, z) = (0.26, 0.78, −0.57), against +0.25 for one across that. Of the +0.59, −0.04 comes from the electrons with the atoms held, and +0.63 from the atoms' shifts, to which the vibration at 111 cm⁻¹ (65% Ca, 16% O and 10% Si, by kinetic energy) gives +0.43. The harvesting figure e₃₁,f²/ε is up to 3.9 GPa, with the normal along (x, y, z) = (−0.83, 0.49, 0.27), where the film's relative permittivity is 9.9.", "In size, the largest longitudinal d is 5.0 pC/N, along (x, y, z) = (−0.70, 0.60, 0.39). The largest voltage coefficient g of a plate with electrodes on its faces, which is d over the free crystal's permittivity, both along its normal, is 57.9 mV m/N, along (x, y, z) = (−0.67, 0.62, 0.40). The largest shear coefficient of any cut is 9.4 pC/N in size, with the field along (x, y, z) = (−0.89, 0.00, 0.45), and the shear in a plane that contains the field. The hydrostatic coefficient, which is the polarisation that an equal pressure on all sides gives, is 2.2 pC/N in size. For a field along the polar axis, in whichever sense gives the larger result, the least of the three principal strain coefficients is −1.8 pC/N.", "For comparison, the crystal was relaxed again and calculated wholly in PBEsol, with a U of 3.5 eV on Fe. Its volume there is 0.3% larger. Its gap on the k-mesh is then 2.34 eV. That gives a largest longitudinal e of 0.73 C/m² and d of 5.6 pC/N. That relaxation, and any run in PBEsol with phonons or Berry phases, count in this record's times, but not in its values."]}, "run_times": {"this_property": ["r²SCAN+U finite-difference Γ-point phonons with their ground state (38 atoms, 45 k-points, spin-polarised): 50 min on 16 vCPUs (Intel Xeon).", "r²SCAN+U single point with Berry-phase polarisation, 67 runs (38 atoms, spin-polarised): from 19 s to 3.0 min (both of those: 72 k-points) on 16 vCPUs, summing to 71 min.", "HSE06 single point (38 atoms, 12 k-points, spin-polarised): 55 s on 16 vCPUs (Intel Xeon).", "HSE06 DFPT permittivity and Born charges with their ground state (38 atoms, 12 k-points, further k-points of its own for the field's response, spin-polarised): 7.6 min on 32 vCPUs (Intel Xeon).", "PBEsol+U single point (38 atoms, 24 k-points, spin-polarised): 33 s on 4 vCPUs (AMD EPYC).", "PBEsol+U single point (38 atoms, 90 k-points, spin-polarised): 33 s on 16 vCPUs (AMD EPYC).", "PBEsol+U relaxation (38 atoms, 24 k-points, spin-polarised, 6 steps): 26 s on 16 vCPUs (AMD EPYC).", "PBEsol+U single point with band energies, 3 runs (38 atoms, 90 k-points, spin-polarised): from 39 s (bands at 10 k-points) to 70 s (bands at 67 k-points) on 16 vCPUs (AMD EPYC), summing to 2.5 min.", "PBEsol+U DFPT Γ-point phonons, permittivity and Born charges with their ground state (38 atoms, 45 k-points, further k-points of its own for the field's response, spin-polarised): 7.7 min on 16 vCPUs (Intel Xeon).", "PBEsol+U single point with Berry-phase polarisation, 9 runs (38 atoms, 45 k-points, spin-polarised): 8 to 28 s each on 16 vCPUs, summing to 2.8 min.", "Together these used 40 vCPU-hours."]}}